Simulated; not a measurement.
{"formula": "SrPd2SiAs", "space_group": "I4mm", "property": "orbital make-up of the electronic states", "method": {"name": "r²SCAN, with Löwdin's projections of the states", "program": "our DFT code", "known_error": "In our tests on 61 crystals, our DFT code and VASP agreed within 0.05 eV on a centre and 1 point on a share nine times in ten, but another choice of orbitals often changes a share by 10 to 60% of itself, and typically moves a centre by 0.1 eV, or by 0.3 for an early metal's d and 0.7 for a metal's p."}, "notes": ["Our DFT code projects the states on free atoms' orbitals, made orthogonal by Löwdin's method, and our own script averages over energy, so counts and shares are approximate.", "A shell's centre is the mean energy of the middle 80% of its filled states, over all its element's atoms, and its marks are the means around their 10% and 90% points. Its count includes its share of the bonds, so a formally empty shell has one too.", "Energies are from the Fermi level, and states are counted down to −12 eV, or −17 for Si 3p, As 4s and As 4p. A shell may have gaps between its marks, so its centre is a mean and needn't be a level. Weight in a distant band can pull a mark far out, and the centre too.", "Densities of states are of both spins, and are converged to about 5%, except beside narrow peaks and in dips. Those at the Fermi level are averaged over about 0.1 eV, so beside a steep edge they take in its tail.", "The rest of the states lies in shells that aren't named, such as most elements' outer s, or in no orbital, as between the atoms. Most metals' empty p shells aren't projected on, so their neighbours' counts and shares take in part of that weight.", "The empty d shell of Sr is projected on for the shares, and not for the counts.", "The d shell of Sr is wide enough to take in part of the neighbours' states, so its weight at the Fermi level can be too high."], "values": {"filled_shells": {"Pd 4d": {"electrons_per_atom": 9.4, "centre_eV": -3.4, "lower_mark_eV": -5.0, "upper_mark_eV": -1.5}, "Si 3p": {"electrons_per_atom": 2.9, "centre_eV": -3.51, "lower_mark_eV": -6.3, "upper_mark_eV": -0.5}, "As 4s": {"electrons_per_atom": 1.6, "centre_eV": -11.37, "lower_mark_eV": -12.1, "upper_mark_eV": -4.9}, "As 4p": {"electrons_per_atom": 4.0, "centre_eV": -3.43, "lower_mark_eV": -5.9, "upper_mark_eV": -0.6}}, "states_at_the_fermi_level_per_eV_per_atom": 0.42, "mean_states_per_eV_per_atom_in_ranges_from_the_fermi_level": {"−1.5 to 0 eV": 0.55, "−0.3 to 0 eV": 0.52, "0 to 0.3 eV": 0.38, "0 to 1.5 eV": 0.3}, "shares_at_the_fermi_level_percent": {"Pd 4d": 33, "Si 3p": 22, "Sr 4d": 16, "As 4p": 15, "As 4s": 2, "the rest": 11}, "states_at_the_fermi_level_per_eV_per_atom_of_its_element": {"Sr 4d": 0.34, "Pd 4d": 0.35, "Si 3p": 0.46, "As 4s": 0.048, "As 4p": 0.3}}, "structure": {"cell": {"a": 4.317, "c": 10.198}, "sites": [["Sr", "2a", 0, 0, 0], ["Pd", "4b", 0, 0.5, 0.2457], ["Si", "2a", 0, 0, 0.6326], ["As", "2a", 0, 0, 0.3912]], "relaxed_in": "r²SCAN", "starting_structure": "a calculated one from the Open Quantum Materials Database"}, "ground_state": {"method": "r²SCAN", "program": "our DFT code", "energy_above_hull_meV_per_atom": 87, "magnetic_order": "none"}, "notes_on_the_results": {"notes": ["Within 1.5 eV of the Fermi level the density of states, per eV and atom and averaged over about 0.1 eV, is highest (0.76) at −0.45 eV. It stays above half of that from −1.78 to +0.18 eV, which reaches beyond those 1.5 eV. Within 1.5 eV of the Fermi level it is lowest (0.19) at the upper end of that range."]}, "run_times": {"this_property": ["Our DFT code, r²SCAN single point with density of states, 2 runs (5 atoms, 9×9×9 k-mesh, 17×17×17 k-mesh for the density of states): 1.8 to 1.9 min each on 4 vCPUs (Intel Xeon).", "Of these, the runs added for the analysis of the shells (methods run: r²SCAN) used 7.5 vCPU-minutes.", "Of these, the runs added for the analysis of the Fermi level (methods run: r²SCAN) used 7.2 vCPU-minutes.", "A calculation may also rest on runs that weren't added for it."]}}